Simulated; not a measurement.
{"formula": "LiC4PN4F2", "space_group": "Pbcm", "property": "relaxed structure and formation energy", "method": {"name": "r²SCAN", "program": "dft", "known_error": "On compounds other than oxides and halides in our tests, it missed measured formation enthalpies by 0.06 eV per atom and volumes by 1.6% on average. Its competing phases and elements may have used any of our builds. Put on one zero, their energies agreed within 0.13 meV per atom in nine of ten, but about one magnetic run in fifty ended in another state."}, "notes": ["A learned potential took the relaxation's first steps, and DFT finished it. No distortion of lower symmetry was looked for, except any that an order of spins or orbitals brings, so the crystal may be unstable against one.", "The hull is built from a list of measured and predicted phases of these elements, in the same method. Most of those were relaxed by a learned potential and then loosely by DFT, which in a few left the potential's cell as it was.", "A label such as C1 counts that element's sites, in the structure's order.", "Our list of phases has no other structure of this formula, so none was compared.", "The gap in r²SCAN is typically 20 to 30% too narrow, by our tests."], "values": {"formation_energy_eV_per_atom": -0.349, "energy_above_hull_meV_per_atom": 553, "cohesive_energy_eV_per_atom": 5.04, "band_gap_eV": 6.29, "gap_is_direct": true, "least_direct_gap_eV": 6.29, "density_g_per_cm3": 1.52, "volume_Å3_per_atom": 16.38, "magnetic_order": "none", "dimensions_of_bonding": 3, "is_polar": false, "nearest_neighbours_Å": {"C–N": 1.15, "P–F": 1.6, "Li–N": 2.03}, "neighbours": {"Li": "4 N (1 at 2.03, 1 at 2.04 and 2 at 2.05 Å) [LiN₄ tetrahedron, angles 105 to 119°]", "C1, C2 and C3": "1 N at 1.15 Å and 1 P at 1.85 Å (N–C–P 175 to 179°)", "P": "2 F at 1.60 Å (92° apart) and 4 C at 1.85 Å", "N1, N2 and N3": "1 C at 1.15 Å and 1 Li at 2.03 to 2.05 Å", "F": "1 P at 1.60 Å"}, "lowest_mixture_of_other_formulas": [{"formula": "C", "share_of_atoms": 0.333}, {"formula": "N2", "space_group": "Pa-3", "share_of_atoms": 0.222, "formation_energy_eV_per_atom": -0.016, "structure_is_from": "the Materials Project"}, {"formula": "LiF", "space_group": "Fm-3m", "share_of_atoms": 0.167, "formation_energy_eV_per_atom": -3.171, "structure_is_from": "the Materials Project"}, {"formula": "PNF2", "space_group": "Cmc2_1", "share_of_atoms": 0.167, "formation_energy_eV_per_atom": -1.935, "structure_is_from": "the Materials Project"}, {"formula": "P3N5", "space_group": "C2/c", "share_of_atoms": 0.111, "formation_energy_eV_per_atom": -0.421, "structure_is_from": "the Materials Project"}], "energy_above_that_mixture_meV_per_atom": 553}, "structure": {"cell": {"a": 5.774, "b": 17.909, "c": 7.605}, "sites": [["Li", "4d", 0.1227, 0.1466, 0.25], ["C", "4d", 0.3059, 0.9791, 0.25], ["C", "4d", 0.449, 0.2883, 0.25], ["C", "8e", 0.2163, 0.6427, 0.579], ["P", "4d", 0.4288, 0.8839, 0.25], ["N", "4d", 0.2315, 0.0387, 0.25], ["N", "4d", 0.3614, 0.2305, 0.25], ["N", "8e", 0.0893, 0.6549, 0.0341], ["F", "8e", 0.3923, 0.0928, 0.5988]], "relaxed_in": "r²SCAN", "before_relaxation": {"source": "a calculated one from the Materials Cloud three-dimensional crystals database, as copied in the data set Massive Atomic Diversity", "space_group": "Pbcm", "cell": {"a": 5.829, "b": 17.857, "c": 7.626}, "sites": [["Li", "4d", 0.1212, 0.1482, 0.25], ["C", "4d", 0.3003, 0.98, 0.25], ["C", "4d", 0.4505, 0.2898, 0.25], ["C", "8e", 0.214, 0.6423, 0.5796], ["P", "4d", 0.4228, 0.8848, 0.25], ["N", "4d", 0.2264, 0.0402, 0.25], ["N", "4d", 0.3571, 0.2325, 0.25], ["N", "8e", 0.0884, 0.6548, 0.0348], ["F", "8e", 0.3983, 0.0909, 0.5974]]}}, "notes_on_the_results": {"notes": ["The formation energy is relative to bcc Li, graphite, black P (measured enthalpies usually start from red P or else from white P, which lies higher), N₂ molecules and F₂ molecules.", "No moments survive from a start with parallel spins.", "The band gap is direct, at Γ."]}, "run_times": {"relaxation_and_ground_state": ["The learned potential PET-MAD, first guess at the structure, which DFT may not use (48 atoms): 12 s on 4 vCPUs (AMD EPYC).", "r²SCAN single point, 2 runs (48 atoms): 23 s (60 k-points) and 39 s (12 k-points, spin-polarised) on 16 vCPUs (Intel Xeon).", "r²SCAN relaxation (48 atoms, 12 k-points, 6 steps): 21 s on 16 vCPUs (Intel Xeon).", "r²SCAN single point with band energies, 2 runs (48 atoms, 12 k-points): 12 s (bands at 9 k-points) and 18 s (bands at 32 k-points) on 16 vCPUs (Intel Xeon).", "Together these used 31 vCPU-minutes."]}}